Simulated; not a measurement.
{"step": "TaNF* → TaN* + F*", "face": "ε-TaN(10-11)", "about": "Part of a network of reactions for the thermal atomic layer deposition of TaN on itself. The slab was cut from the crystal at rev-vdW-DF2's lattice (a = 5.210, c = 2.913 Å), and is 9.2 Å thick, with its lowest 58% of atoms held and N outermost. In rev-vdW-DF2 it had the lowest surface energy of 12 endings with the film's own formula, of 4 low-index faces that aren't polar, each in its smallest cell. In rev-vdW-DF2's tests of this slab with Cl, CO and an adatom, a finer k-mesh than the energies' moved an energy of adsorption by up to 0.02 eV (0.7%), a wider cell (where the site was the same) by 0.006 eV (0.3%), and more held layers by 0.03 eV (1.1%), where the percentages are of those energies' mean size. Vibrations are taken on a rigid slab, so by the reduced mass the stretch of a bond to one of its N, other than H's, can be a quarter or more too low. The film is taken to be this form of the crystal, though it may grow in another, or be amorphous.", "method": "Plane-wave PAW DFT in our DFT code. rev-vdW-DF2 made the structures and vibrations, from starts that learned potentials proposed, and r²SCAN+rVV10, optB88-vdW and RPBE are single points on those structures. optB88-vdW is close kin to rev-vdW-DF2, so their agreement shows little, and RPBE has no dispersion, so it binds large fragments too weakly. A star marks what is adsorbed. Each fragment is alone in its cell on a clean face, where a film that grows is crowded and rough. Energies are electronic, with no zero-point energy unless they say so. The slab is Ta48N48, with its lowest 56 atoms held, in a cell of 1.12 nm² by 25 Å, with a dipole correction. Its k-mesh is 2×2 shifted for structures and 3×3 shifted for energies, which are extrapolated from a Gaussian smearing of 0.2 eV. Each energy had a search for lower electronic states. rev-vdW-DF2's also tested for a magnet, and the other methods have spin only where it found one. Wavenumbers are with the slab held still, so by the reduced mass the stretch of a bond to one of its atoms is too low, by up to about half where that atom is much the lighter. Reactants and products are each at their lowest found, and apart, from runs that aren't among those timed here. Atoms count as bonded within 1.22 times the sum of their covalent radii plus 0.1 Å, and hollows of different stacking aren't told apart.", "search": "The learned potential PET-MAD began 18 scans and 40 guesses with the bonds half made, and refined the lowest, which it also tried at 24 other places. Another learned potential climbed from 32 copies of the lowest tops. DFT tried 3 of the lowest paths, and a lower one may exist. Moves between sites and conformers are taken to be faster than the step. One calculator jumped between all these structures, which is the likely cause of any warning on its trajectory's energy.", "known_errors": ["Against 15 barriers of small molecules on Ru, Rh, Ir and NiAl, derived from measurements (three are those of functionals that match molecular beams, one of them RPBE), the mean absolute error was 0.41 eV (46% of the mean size) in rev-vdW-DF2, 0.50 (55%) in r²SCAN+rVV10, 0.35 (39%) in optB88-vdW and 0.16 (18%) in RPBE. On average rev-vdW-DF2 put the 7 from the gas 0.56 eV (77%) too low, the 5 splittings on the surface 0.29 eV (31%) too low and the 3 recombinations 0.28 eV (22%) too high. In rev-vdW-DF2, 29 differences between them of over 0.2 eV (0.87 on average) were 58% off, and 86% had the right sign. So rev-vdW-DF2 missed our pass mark (0.2 eV and 25%, with differences under 50% off and 85% right in sign). RPBE met it. Trends between faces are barely tested. No measured case had a halogen, a precursor or a large ligand, or was on Mo or a silicide.", "In all 26 whole reactions that were checked against tabulated enthalpies (of metal halides, carbonyls and RuO₄), all four methods put the way from the gaseous precursor to the film too far uphill, by a mean 1.6 to 1.9 eV a molecule (47% to 57% of the mean size). Their spread doesn't show this error, and how it's shared among the steps is unknown.", "A random 162 steps were searched again on PET-MAD alone, about three times as hard and from another seed. In rev-vdW-DF2 its top was over 0.1 eV lower (about 14% of a typical barrier) in 24, and that much higher in 11. Only 10 of the lower ones were converged saddles that lead to the products, and those were at most 0.5 eV lower.", "As a test of the program alone, VASP made r²SCAN+rVV10 single points on the same structures for 1099 steps of smaller fragments without spin. Its barriers differed from our DFT code's by a mean 0.004 eV (0.6% of their mean size), and by at most 0.03."], "outcome": "The top is a saddle that was converged on DFT's forces, with a negative curvature along its mode. DFT relaxations from its two sides gave the structures before and after it. Those could stop at 0.05 eV/Å, so either may be a shelf and no true minimum.", "top_above_the_reactants_eV": {"rev-vdW-DF2": 0.97, "r²SCAN+rVV10": 1.01, "optB88-vdW": 0.87, "RPBE": 1.01, "range": "0.14 eV, 15% of their mean size (0.14 eV without RPBE)"}, "reaction_energy_eV": {"rev-vdW-DF2": 0.31, "r²SCAN+rVV10": 0.33, "optB88-vdW": 0.21, "RPBE": 0.31, "range": "0.12 eV, 41% of their mean size (0.12 eV without RPBE)", "signs": "agree"}, "rates": {"about": "By transition-state theory, at kT/h over the highest in free energy of the top and the two sides, with no tunnelling, diffusion or count of equivalent paths. Where two fragments meet, a constant is per site, and is to be multiplied by both coverages. The adsorbate's atoms vibrate harmonically on a rigid slab, with imaginary modes and those under 50 cm⁻¹ raised to that, which understates the entropy of what is loosely bound.", "°C": [200, 300, 400], "forward": {"rev-vdW-DF2_zero_point_change_to_the_top_eV": -0.01, "rev-vdW-DF2_prefactor_over_the_top_at_300_°C_per_s": "3.0e+12", "log10_rate_constant_per_s": {"rev-vdW-DF2": [2.3, 4.1, 5.3], "r²SCAN+rVV10": [1.8, 3.7, 5.0], "optB88-vdW": [3.3, 4.9, 6.1], "RPBE": [1.9, 3.8, 5.1], "range": [1.5, 1.2, 1.1], "range_without_RPBE": [1.5, 1.2, 1.1]}}, "backward": {"rev-vdW-DF2_zero_point_change_to_the_top_eV": -0.01, "rev-vdW-DF2_prefactor_over_the_top_at_300_°C_per_s": "3.7e+12", "log10_rate_constant_per_s": {"rev-vdW-DF2": [5.7, 6.9, 7.8], "r²SCAN+rVV10": [5.4, 6.7, 7.6], "optB88-vdW": [5.6, 6.9, 7.7], "RPBE": [5.3, 6.6, 7.5], "range": [0.4, 0.3, 0.3], "range_without_RPBE": [0.3, 0.2, 0.2]}}}, "in_rev-vdW-DF2": {"apart": {"TaNF*": "Ta to 2 N and 4 Ta; N to 2 Ta", "TaN*": "Ta to 1 N and 4 Ta; N to 2 Ta", "F*": "F to 1 Ta"}, "along_the_path": {"before": {"eV_against_the_top_on_the_structures_mesh": -0.31, "parting_Ta1–F2_Å": 2.11, "bonded": "Ta to 1 N and 4 Ta; F to 1 Ta; N to 2 Ta"}, "top": {"eV_against_the_top_on_the_structures_mesh": 0.0, "parting_Ta1–F2_Å": 2.76, "bonded": "Ta to 1 N and 4 Ta; F to 1 Ta; N to 2 Ta"}, "after": {"eV_against_the_top_on_the_structures_mesh": -0.38, "parting_Ta1–F2_Å": 4.0, "bonded": "Ta to 1 N and 4 Ta; F to 2 Ta; N to 2 Ta"}}, "at_the_top": {"bonds_to_the_slab_Å": {"Ta1–N(s)": [2.15], "Ta1–Ta(s)": [2.66, 2.87, 3.1, 3.13], "F2–Ta(s)": [1.98], "N3–Ta(s)": [2.06, 2.24]}, "own_bonds_Å": {"Ta1–N3": 1.87}, "bader_charge_e": -1.13, "bader_charges_e": {"Ta1": 1.04, "F2": -0.73, "N3": -1.45}, "work_function_eV": {"clean": 4.28, "with_it": 4.26}, "d_band_centre_of_the_bonded_atoms_when_clean_eV": 0.9, "largest_move_of_a_slab_atom_Å": 0.22, "wavenumbers_cm-1": "137i 97 115 149 160 284 483 508 751", "structure_Å": "Ta1 0.00 0.00 1.16; F2 -0.79 -2.63 1.49; N3 -1.29 1.32 0.85; Ta(s) 0.98 0.20 -1.31; Ta(s) -2.47 0.23 -0.71; Ta(s) -0.43 -2.36 -0.43; Ta(s) -0.40 2.67 -0.44; N(s) 1.33 -1.35 0.13"}}, "run_times": ["a search for a fragment's poses with the learned potential PET-MAD (99 atoms): 394 s on 16 vCPUs (AMD EPYC).", "a search for a step's saddles with the learned potential PET-MAD (99 atoms): 489 s on 16 vCPUs (Intel Xeon).", "rev-vdW-DF2 search for a saddle and its ends in our DFT code, with the learned potential PET-MAD choosing the steps, 2 runs (99 atoms): 1,406 to 2,176 s each on 16 vCPUs (AMD EPYC, Intel Xeon).", "rev-vdW-DF2 relaxation of a slab in our DFT code (96 atoms): 72 s on 16 vCPUs (AMD EPYC).", "rev-vdW-DF2 single point on a slab in our DFT code, with a search for lower electronic states, 3 runs (96 to 99 atoms): 51 to 2,913 s each on 16 vCPUs (Intel Xeon).", "r²SCAN+rVV10 single point on a slab in our DFT code, with a search for lower electronic states, 2 runs (96 to 99 atoms): 232 to 514 s each on 16 vCPUs (Intel Xeon).", "optB88-vdW single point on a slab in our DFT code, with a search for lower electronic states, 2 runs (96 to 99 atoms): 78 to 303 s each on 16 vCPUs (AMD EPYC, Intel Xeon).", "RPBE single point on a slab in our DFT code, with a search for lower electronic states, 2 runs (96 to 99 atoms): 153 to 155 s each on 16 vCPUs (Intel Xeon).", "searches for saddles and their ends with a learned potential, and not DFT (99 atoms): 20 s on one shared H100.", "rev-vdW-DF2 force constants of an adsorbate by finite differences in our DFT code (99 atoms): 2,623 s on 16 vCPUs (Intel Xeon)."]}